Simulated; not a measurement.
{"formula": "SnCl4·5H2O", "space_group": "C2/c", "property": "orbital make-up of the electronic states", "method": {"name": "r²SCAN+rVV10, with Löwdin's projections of the states", "program": "our DFT code", "known_error": "In our tests on 61 crystals, our DFT code and VASP agreed within 0.05 eV on a centre and 1 point on a share nine times in ten, but another choice of orbitals often changes a share by 10 to 60% of itself, and typically moves a centre by 0.1 eV, or by 0.3 for an early metal's d and 0.7 for a metal's p."}, "notes": ["Our DFT code projects the states on free atoms' orbitals, made orthogonal by Löwdin's method, and our own script averages over energy, so counts and shares are approximate.", "A shell's centre is the mean energy of the middle 80% of its filled states, over all its element's atoms, and its marks are the means around their 10% and 90% points. Its count includes its share of the bonds, so a formally empty shell has one too.", "What a shell has below the lowest energy that is counted, as in the 2s bands of N, O and F, is left out, so its count can be short.", "Energies are from the valence-band top, and states are counted down to −12 eV, or −17 for Sn 5s. A shell may have gaps between its marks, so its centre is a mean and needn't be a level. Weight in a distant band can pull a mark far out, and the centre too.", "The shares of the highest filled and the lowest empty state are means over any states that are degenerate with them. Those within 0.3 eV can differ, since a flatter band nearby can outweigh that state.", "The rest of the states lies in shells that aren't named, such as most elements' outer s, or in no orbital, as between the atoms.", "These states are calculated without spin–orbit coupling, which would split Sn 5p.", "The remaining notes are on the crystal's structure and ground state.", "In a crystal of molecules, the gap in r²SCAN+rVV10 was typically 35 to 45% narrower than by G₀W₀ in our tests."], "values": {"filled_shells": {"Sn 5s": {"electrons_per_atom": 0.9, "centre_eV": -7.62, "lower_mark_eV": -14.0, "upper_mark_eV": -4.0}, "Sn 5p": {"electrons_per_atom": 1.1, "centre_eV": -3.26, "lower_mark_eV": -5.2, "upper_mark_eV": -1.7}, "O 2p": {"electrons_per_atom": 5.0, "centre_eV": -3.75, "lower_mark_eV": -7.4, "upper_mark_eV": -1.0}, "H 1s": {"electrons_per_atom": 0.4, "centre_eV": -6.6, "lower_mark_eV": -7.7, "upper_mark_eV": -3.5}, "Cl 3p": {"electrons_per_atom": 5.5, "centre_eV": -0.93, "lower_mark_eV": -3.0, "upper_mark_eV": -0.1}}, "shares_within_0.3_eV_of_the_valence_band_top_percent": {"Cl 3p": 93, "O 2p": 7}, "shares_within_0.3_eV_of_the_conduction_band_bottom_percent": {"Sn 5s": 44, "Cl 3p": 35, "O 2p": 5, "H 1s": 4, "Sn 5p": 1, "the rest": 11}, "shares_of_the_highest_filled_state_percent": {"Cl 3p": 91, "O 2p": 8}, "shares_of_the_lowest_empty_state_percent": {"Sn 5s": 43, "Cl 3p": 32, "H 1s": 6, "O 2p": 5, "the rest": 13}}, "structure": {"cell": {"a": 12.274, "b": 9.69, "c": 8.51, "beta": 105.08}, "sites": [["Sn", "4e", 0, 0.2407, 0.25], ["O", "4e", 0, 0.6858, 0.25], ["O", "8f", 0.0795, 0.0725, 0.3917], ["O", "8f", 0.1434, 0.1145, 0.7094], ["H", "8f", 0.0301, 0.3749, 0.8417], ["H", "8f", 0.0964, 0.1948, 0.7221], ["H", "8f", 0.1125, 0.0805, 0.5118], ["H", "8f", 0.116, 0.002, 0.3366], ["H", "8f", 0.2207, 0.1475, 0.747], ["Cl", "8f", 0.115, 0.4023, 0.437], ["Cl", "8f", 0.14, 0.2243, 0.0969]], "relaxed_in": "r²SCAN+rVV10", "starting_structure": "a measured one from the Crystallography Open Database"}, "ground_state": {"method": "r²SCAN+rVV10", "program": "our DFT code", "energy_above_hull_meV_per_atom": 0, "magnetic_order": "none"}, "run_times": {"this_property": ["Our DFT code, r²SCAN+rVV10 single point with density of states (40 atoms, 48 k-points, 448-point k-mesh for the density of states): 54 s on 16 vCPUs (AMD EPYC)."]}}